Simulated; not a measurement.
{"formula": "GaAtCl", "space_group": "C2/m", "property": "refractive index and optical absorption", "method": {"name": "r²SCAN with spin–orbit coupling, by independent particles, with the shift that would give HSE06's gap without the coupling, and without excitons, local fields or phonons", "program": "dft", "known_error": "In our tests it missed 15 measured gaps of compounds of Tl, Pb or Bi by 0.4 eV on average, mostly too low, and eight refractive indices were 4% too high."}, "notes": ["Each transition is smeared by 0.1 eV, which limits how well an onset is placed.", "Local fields would lower the index and the absorption most for light polarised perpendicular to its chains.", "The remaining notes are on the crystal's structure and ground state.", "Nearly all the compounds of At from which the hull is built are copies of like elements' compounds, so a missing competing phase is likelier than usual.", "Spin–orbit coupling, left out unless a result names it, is strong in At. In our r²SCAN tests it raised four astatides' formation energies by 0.2 eV per At atom, lowered KAtF₄'s by as much, and narrowed the astatides' gaps by up to 0.9 eV.", "The gap in r²SCAN+rVV10 is typically 20 to 30% too narrow, by our tests.", "With spin–orbit coupling a gap in r²SCAN+rVV10 is usually too narrow, so it needn't be nearer the real one than the gap without."], "structure": {"cell": {"a": 16.453, "b": 4.099, "c": 6.504, "beta": 107.09}, "sites": [["Ga", "4i", 0.0754, 0, 0.025], ["At", "4i", 0.3767, 0, 0.2011], ["Cl", "4i", 0.1623, 0, 0.3481]], "relaxed_in": "r²SCAN+rVV10", "starting_structure": "a guess, made by putting other elements into another crystal's structure, with its cell estimated from like compounds, by learned potentials and a fit to DFT's volumes"}, "values": {"refractive_index_at_long_wavelengths": 2.24, "electronic_permittivity": 5.0, "refractive_index_at_589_nm": 2.57, "refractive_index_at_589_nm_by_polarisation": {"at 50° from c": 2.03, "at 33° from a": 2.71, "along b": 2.9}, "birefringence_at_long_wavelengths": 0.48, "birefringence_at_589_nm": 0.87, "abbe_number": null, "onset_of_direct_absorption_at_1_per_μm_eV": 2.13, "onset_above_band_gap_eV": 0.0, "onset_of_direct_absorption_at_10_per_μm_eV": 2.69, "direct_absorption_at_589_nm_per_μm": 0, "efficiency_of_an_ideal_solar_cell_0.5_μm_thick_by_direct_absorption_percent": 19.4}, "ground_state": {"method": "r²SCAN+rVV10", "program": "dft", "energy_above_hull_meV_per_atom": 5, "magnetic_order": "none"}, "notes_on_the_results": {"notes": ["Every transition is moved up by 0.43 eV, which without the coupling would make the least direct gap 2.46 eV, as in HSE06. The coupling narrows r²SCAN's least direct gap by 0.33 eV, to 1.70 eV, which the shift makes 2.13 eV. It narrows r²SCAN's band gap by 0.33 eV, and the same change turns the 2.46 eV in HSE06 into 2.13 eV.", "Some polarisation reaches 1 per μm at 2.13 eV, and at 2.78 eV all of them do, a spread of 0.65 eV. The first polarisation lies at 31° from a and the last at 43° from c, 85° apart.", "Up to 9 eV, the mean ε₂, smoothed by 0.1 eV, has peaks of 5.2 at 3.7 eV, 5.4 at 4.3 eV and 5.1 at 7.9 eV.", "The mean index rises by 0.2310 from 656 to 486 nm, for an Abbe number of 6.8, which doesn't count, since the crystal absorbs at or near those wavelengths.", "Sunlight (AM1.5G) offers 11.9 mA/cm² above the band gap of 2.13 eV, of which a film 500 nm thick on a mirror, with no reflection at its front, absorbs 11.5. With only the radiative loss of a perfect absorber with that gap, a film's efficiency would be 19.4%.", "Without the coupling, by the same functional and shift, absorption would reach 1 per μm at 2.50 eV, which is 0.04 eV above its band gap of 2.46 eV; the spread between polarisations would be 0.99 eV; the index at 589 nm would be 2.35; a film's efficiency would be 11.8%."]}, "run_times": {"this_property": ["r²SCAN single point, 2 runs (6 atoms): 12 s (48 k-points) and 21 s (200 k-points) on 4 vCPUs (Intel Xeon).", "r²SCAN single point with band energies, 2 runs (6 atoms, 48 k-points): 4 s (bands at 15 k-points) and 28 s (bands at 88 k-points) on 4 vCPUs.", "HSE06 single point with band energies (6 atoms, 48 k-points, bands at 5 k-points): 29 s on 16 vCPUs (Intel Xeon).", "r²SCAN+SOC single point with band energies (6 atoms, 48 k-points, with a search for the band edges over many further k-points): 2.2 min on 16 vCPUs (Intel Xeon).", "r²SCAN+SOC single point with independent-particle optics (6 atoms, 100 k-points, 2,700-point k-mesh for the optics, 74 empty bands): 32 min on 16 vCPUs (Intel Xeon).", "r²SCAN single point with independent-particle optics (6 atoms, 100 k-points, 2,700-point k-mesh for the optics, 37 empty bands): 2.5 min on 16 vCPUs (Intel Xeon).", "r²SCAN single point with independent-particle optics (6 atoms, 100 k-points, 37 empty bands, k·p interpolation between the k-points): 8.5 min on 4 vCPUs (Intel Xeon).", "Together these used 10 vCPU-hours."]}}